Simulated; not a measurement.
{"material": "amorphous SiO₂/largely crystalline HfO₂ with an oxide layer of 50% Mo and 50% P", "family": "dipole layers between amorphous silica and largely crystalline hafnia", "design": {"dopant": "Mo", "codopant": "P", "share": 50}, "added_cations_1e14_per_cm2": {"Mo": 3.63, "P": 3.63}, "method": "Learned potentials made this structure. NEP89 quenched the two films, and PET-MAD relaxed them, and then, with every mass set to 25 u, melted the middle of the stack at 5000 K, held it at 3200 K for 4.5 ps, cooled it to 1400 K in 9 ps and then to 100 K, and relaxed it. r²SCAN at 500 eV (PAW, Γ point, dipole correction) then relaxed it for up to 12 steps, towards 0.12 eV/Å. Atoms tagged 0 stayed where the potentials put them, and those tagged 2 moved as one body. The undoped stacks' and crystalline oxides' values were calculated beforehand in the DFT code, with the same PAW files. A threshold shift is the vacuum step of a blank, which is the same stack with a layer of HfO₂, less this stack's. In trials with P alone, no chain of bonds joined the silica to the hafnia in 3 of 16 cells. The shift of such a cell is that of two separate faces with the oxide between them, and not of a bonded gate stack.", "check_against_measurements": "This method missed its check: for six elements, differences between mean shifts were 0.32 V off, where 0.25 was allowed and predicting no change gives 0.44. That supports a large change's direction, and not its size. The other quantities are unchecked. No measured shift was compared for Mo. No measured shift was compared for P.", "limits": "There is no silicon channel, gate metal or fixed charge, and the layer was put at the interface by hand. The potentials have no explicit long-range electrostatics. PET-MAD's energies favour large dipoles more than r²SCAN's do, so it probably exaggerates differences between layers. The slab's free faces can set its gap. The melt's height is fixed by an assumed volume for each oxide, which the added thickness mostly repeats.", "note": "This is one small glass. Its step scatters from glass to glass by 0.6 to 1.2 V, depending on the layer, so only the mean of many is a prediction. A state's shares are as the DFT code divides it among the atoms, and another division would give other shares.", "zero_of_the_shifts": "The blank only adds HfO₂ to HfO₂, which should shift nothing, yet its vacuum step lies 0.26 ± 0.05 V from that of the stack with no layer, for an unknown cause. So the zero of these shifts is unsure by about that much, and those from the blank were mostly more negative than the measured ones.", "threshold_shift_of_all_cells_V": {"mean": -0.335, "standard_error": 0.084, "cells": 124, "mean_from_the_stack_with_no_layer": -0.061}, "r2SCAN": {"vacuum_step_hafnia_less_silica_eV": -1.054, "slab_gap_eV": 2.207, "highest_filled_state_shares": {"O": 0.96, "Si": 0.0, "Hf": 0.04, "Mo": 0.0, "P": 0.0}, "lowest_empty_state_shares": {"O": 0.34, "Si": 0.0, "Hf": 0.04, "Mo": 0.62, "P": 0.0}, "threshold_shift_V": 0.086, "largest_force_left_eV_per_angstrom": 0.928, "dopants": {"Mo": {"effective_coordination_number": 4.79, "oxygen_bond_angstrom": 1.857, "share_of_its_oxygens_on_Si": 0.11, "share_of_its_oxygens_on_Hf": 0.53}, "P": {"effective_coordination_number": 3.9, "oxygen_bond_angstrom": 1.536, "share_of_its_oxygens_on_Si": 0.07, "share_of_its_oxygens_on_Hf": 0.5}}, "Si_O_Si_bridges": 46, "oxygens_on_one_Si": 4, "O_O_bonds": 0}, "structure_from_the_learned_potentials": {"cell_angstrom": [10.5, 10.5, 31.0], "elements": "O O O Si O O Si O O Si Si Si O O Si Si O Si O Si O Si Si Si O O Si O Si O O O Si Si O O Si O O Si O O Si O O O O O O O O O O Si O Si Si O O Si O O O O O O O O Si O O O O Hf Hf O O O O O O O O Hf Hf O O Hf O O O Hf O O O O Hf Hf O O O O Hf O Hf O O O Hf O Hf Hf O O O O O Hf Hf Hf O O O Hf Hf O O Hf O Hf O O O Hf O Hf O O O O Hf O Hf O O O O Mo O O P O P O O O P O Mo O P O O Mo O O O O O O O Mo O O", "tags": "011011110011110001000010000011011101011110111101000011001110011110001010212112212221211212111111112222111222212212111221122122111222221121122211111111111111111111111111111111", "positions_angstrom": [[9.99, 1.163, 5.58], [6.706, 1.301, 10.879], [3.079, 9.513, 15.297], [6.334, 0.602, 7.37], [10.292, 8.423, 9.52], [0.765, 4.08, 12.987], [7.973, 2.272, 11.027], [0.634, 9.683, 11.579], [8.33, 4.993, 8.072], [7.31, 4.896, 9.337], [0.141, 1.991, 9.576], [4.516, 8.59, 10.147], [8.349, 9.654, 10.855], [0.357, 3.3, 10.508], [10.016, 8.405, 7.961], [2.273, 7.023, 7.19], [2.165, 5.665, 6.292], [8.342, 6.468, 11.62], [5.89, 4.426, 8.656], [10.462, 2.546, 6.369], [2.137, 4.033, 8.361], [7.879, 7.685, 6.147], [2.069, 3.947, 13.942], [8.198, 4.75, 6.456], [9.816, 9.944, 7.46], [5.176, 10.099, 6.818], [4.969, 8.501, 7.04], [7.59, 0.715, 6.351], [4.025, 4.392, 11.831], [7.558, 6.251, 10.181], [8.616, 7.689, 7.584], [3.17, 4.847, 13.154], [0.208, 4.55, 11.528], [9.81, 8.931, 10.974], [2.608, 6.528, 8.715], [7.697, 3.672, 10.316], [9.007, 10.452, 6.135], [7.125, 4.329, 13.98], [3.49, 4.85, 10.419], [6.969, 10.318, 10.323], [2.944, 0.497, 12.21], [3.49, 7.952, 6.595], [5.514, 6.687, 12.337], [9.475, 7.598, 11.801], [9.208, 1.538, 10.236], [2.668, 2.427, 13.973], [8.546, 9.016, 5.383], [9.229, 5.116, 11.873], [6.987, 0.029, 8.735], [0.841, 7.789, 7.239], [8.214, 6.169, 5.613], [1.482, 3.083, 6.008], [4.677, 7.282, 11.071], [3.712, 1.757, 12.901], [6.249, 7.796, 6.302], [5.566, 3.624, 7.257], [2.233, 5.203, 9.527], [7.102, 6.945, 12.554], [1.388, 0.975, 9.924], [2.477, 4.132, 6.776], [10.492, 2.224, 7.952], [4.008, 2.792, 11.701], [5.652, 9.543, 10.791], [3.039, 9.319, 10.246], [5.456, 5.071, 12.069], [5.664, 2.043, 7.57], [4.088, 3.887, 6.629], [4.992, 8.235, 8.629], [2.01, 10.374, 10.99], [6.736, 4.058, 6.209], [1.052, 5.604, 10.599], [9.41, 3.754, 6.026], [3.581, 0.334, 23.603], [9.07, 0.292, 21.559], [2.168, 5.591, 24.088], [0.089, 3.94, 19.927], [2.459, 9.009, 21.901], [8.789, 2.092, 25.568], [8.791, 9.088, 25.569], [5.437, 8.228, 16.228], [1.053, 0.341, 23.803], [6.304, 3.842, 23.803], [0.731, 9.092, 25.615], [6.39, 1.874, 20.311], [10.085, 0.34, 25.195], [10.228, 1.934, 21.363], [0.118, 7.242, 19.907], [2.169, 9.091, 24.088], [7.745, 0.291, 20.09], [8.79, 5.592, 25.57], [7.613, 5.583, 21.971], [9.172, 3.882, 21.422], [7.713, 2.179, 21.899], [5.208, 0.256, 19.992], [10.245, 5.595, 21.748], [6.68, 9.102, 18.195], [3.893, 7.286, 21.512], [3.793, 7.58, 15.272], [8.832, 7.335, 23.611], [3.539, 9.089, 25.561], [8.833, 0.336, 23.612], [0.73, 2.092, 25.616], [1.358, 8.891, 20.069], [4.91, 2.01, 21.732], [1.295, 5.576, 20.117], [6.305, 0.343, 23.803], [3.58, 3.838, 23.605], [1.052, 3.841, 23.8], [4.832, 7.341, 25.19], [0.171, 1.689, 18.397], [7.421, 9.092, 24.096], [2.167, 2.092, 24.088], [7.73, 9.041, 21.96], [5.978, 2.091, 25.616], [2.615, 3.832, 19.983], [4.686, 10.372, 17.27], [10.281, 9.187, 21.5], [4.832, 0.34, 25.188], [10.085, 3.84, 25.194], [1.302, 2.269, 20.092], [2.483, 5.559, 21.913], [1.054, 7.34, 23.802], [6.306, 7.342, 23.805], [3.873, 3.798, 21.544], [4.832, 3.841, 25.189], [5.979, 5.59, 25.617], [5.51, 3.876, 20.206], [6.489, 9.034, 20.267], [4.977, 9.015, 21.672], [7.419, 2.092, 24.095], [3.538, 2.089, 25.558], [3.539, 5.592, 25.56], [0.732, 5.59, 25.615], [10.085, 7.34, 25.194], [2.197, 0.378, 20.114], [9.226, 7.35, 21.452], [3.582, 7.337, 23.603], [2.42, 2.155, 21.949], [5.406, 7.136, 19.98], [8.83, 3.839, 23.612], [7.42, 5.592, 24.097], [5.979, 9.093, 25.616], [3.742, 0.286, 21.468], [1.834, 6.945, 15.669], [1.811, 4.438, 15.482], [7.77, 7.212, 20.078], [8.063, 1.805, 15.297], [6.494, 5.583, 20.362], [0.707, 10.422, 16.635], [8.978, 9.968, 14.774], [5.874, 9.47, 16.992], [10.282, 9.799, 18.908], [10.313, 0.341, 17.81], [6.769, 10.345, 16.003], [7.91, 4.374, 19.935], [7.979, 2.336, 12.673], [8.264, 0.299, 15.722], [2.406, 9.128, 18.182], [5.695, 3.732, 17.561], [1.613, 5.479, 17.814], [2.21, 5.653, 16.451], [3.771, 5.808, 16.38], [2.637, 7.252, 19.971], [6.824, 2.705, 14.152], [5.884, 3.228, 15.794], [4.697, 7.19, 13.625], [2.687, 1.465, 17.289], [8.847, 0.446, 17.189], [6.602, 2.384, 18.33], [5.089, 5.574, 21.78], [4.073, 3.52, 17.884], [2.691, 10.316, 16.909], [5.247, 1.737, 13.6], [6.277, 5.317, 18.258]]}, "structure_after_r2SCAN": {"cell_angstrom": [10.5, 10.5, 31.0], "elements": "O O O Si O O Si O O Si Si Si O O Si Si O Si O Si O Si Si Si O O Si O Si O O O Si Si O O Si O O Si O O Si O O O O O O O O O O Si O Si Si O O Si O O O O O O O O Si O O O O Hf Hf O O O O O O O O Hf Hf O O Hf O O O Hf O O O O Hf Hf O O O O Hf O Hf O O O Hf O Hf Hf O O O O O Hf Hf Hf O O O Hf Hf O O Hf O Hf O O O Hf O Hf O O O O Hf O Hf O O O O Mo O O P O P O O O P O Mo O P O O Mo O O O O O O O Mo O O", "tags": "011011110011110001000010000011011101011110111101000011001110011110001010212112212221211212111111112222111222212212111221122122111222221121122211111111111111111111111111111111", "positions_angstrom": [[9.99, 1.163, 5.58], [6.724, 1.32, 10.906], [3.304, 9.14, 15.211], [6.334, 0.602, 7.37], [10.257, 8.432, 9.521], [0.865, 4.027, 12.874], [8.034, 2.249, 11.03], [0.603, 9.657, 11.554], [8.33, 4.993, 8.072], [7.31, 4.896, 9.337], [0.137, 1.951, 9.552], [4.488, 8.611, 10.117], [8.292, 9.626, 10.873], [0.346, 3.256, 10.48], [10.016, 8.405, 7.961], [2.273, 7.023, 7.19], [2.165, 5.665, 6.292], [8.343, 6.414, 11.64], [5.89, 4.426, 8.656], [10.462, 2.546, 6.369], [2.137, 4.033, 8.361], [7.879, 7.685, 6.147], [2.112, 3.707, 13.846], [8.198, 4.75, 6.456], [9.816, 9.944, 7.46], [5.176, 10.099, 6.818], [4.969, 8.501, 7.04], [7.59, 0.715, 6.351], [4.069, 4.25, 11.81], [7.579, 6.242, 10.183], [8.616, 7.689, 7.584], [3.325, 4.603, 13.23], [0.199, 4.52, 11.477], [9.762, 8.912, 10.983], [2.608, 6.528, 8.715], [7.732, 3.652, 10.308], [9.007, 10.452, 6.135], [6.525, 3.821, 13.514], [3.289, 4.692, 10.516], [6.941, 10.338, 10.327], [2.967, 0.354, 12.06], [3.49, 7.952, 6.595], [5.506, 6.61, 12.23], [9.452, 7.56, 11.777], [9.206, 1.481, 10.176], [2.677, 2.181, 13.83], [8.546, 9.016, 5.383], [9.236, 5.07, 11.912], [6.987, 0.029, 8.735], [0.841, 7.789, 7.239], [8.214, 6.169, 5.613], [1.482, 3.083, 6.008], [4.669, 7.312, 11.031], [3.76, 1.539, 12.799], [6.249, 7.796, 6.302], [5.566, 3.624, 7.257], [2.177, 5.202, 9.516], [7.079, 6.853, 12.56], [1.375, 0.923, 9.861], [2.477, 4.132, 6.776], [10.492, 2.224, 7.952], [4.223, 2.648, 11.715], [5.582, 9.611, 10.758], [2.975, 9.242, 10.126], [5.452, 5.049, 11.773], [5.664, 2.043, 7.57], [4.088, 3.887, 6.629], [4.992, 8.235, 8.629], [1.963, 10.287, 10.893], [6.736, 4.058, 6.209], [0.934, 5.613, 10.504], [9.41, 3.754, 6.026], [3.955, -0.47, 23.383], [9.391, -0.479, 21.335], [2.542, 4.787, 23.868], [0.367, 3.138, 19.677], [2.787, 8.201, 21.686], [9.163, 1.288, 25.347], [9.165, 8.284, 25.348], [5.426, 7.532, 16.231], [1.427, -0.463, 23.582], [6.678, 3.038, 23.583], [1.106, 8.288, 25.394], [6.768, 1.22, 20.13], [10.459, -0.464, 24.975], [10.594, 1.112, 21.102], [0.363, 6.456, 19.7], [2.544, 8.287, 23.868], [8.048, -0.444, 19.882], [9.164, 4.788, 25.35], [8.051, 4.848, 21.728], [9.55, 3.007, 21.234], [8.101, 1.308, 21.762], [5.504, -0.46, 19.806], [10.6, 4.783, 21.522], [6.908, 8.418, 18.012], [4.182, 6.549, 21.283], [3.759, 7.143, 15.208], [9.207, 6.531, 23.39], [3.913, 8.285, 25.341], [9.207, -0.468, 23.391], [1.105, 1.288, 25.395], [1.615, 8.111, 19.839], [5.292, 1.301, 21.531], [1.556, 4.793, 19.916], [6.679, -0.461, 23.582], [3.954, 3.034, 23.384], [1.426, 3.037, 23.58], [5.207, 6.537, 24.969], [0.213, 0.871, 18.246], [7.795, 8.288, 23.875], [2.542, 1.288, 23.867], [8.055, 8.218, 21.709], [6.353, 1.287, 25.396], [2.884, 3.062, 19.69], [5.102, 9.887, 16.982], [10.59, 8.403, 21.248], [5.206, -0.464, 24.968], [10.459, 3.036, 24.974], [1.62, 1.46, 19.703], [2.874, 4.765, 21.677], [1.428, 6.536, 23.581], [6.68, 6.538, 23.584], [4.137, 3.009, 21.262], [5.207, 3.037, 24.968], [6.354, 4.787, 25.396], [5.611, 3.136, 19.742], [6.731, 8.338, 20.076], [5.273, 8.297, 21.509], [7.794, 1.288, 23.874], [3.912, 1.285, 25.338], [3.914, 4.788, 25.339], [1.107, 4.786, 25.394], [10.459, 6.536, 24.974], [2.426, -0.45, 19.975], [9.517, 6.528, 21.23], [3.956, 6.533, 23.383], [2.784, 1.39, 21.669], [5.683, 6.446, 19.847], [9.204, 3.035, 23.391], [7.794, 4.788, 23.876], [6.353, 8.289, 25.396], [4.055, -0.453, 21.256], [1.793, 6.522, 15.687], [1.753, 4.035, 15.394], [8.053, 6.323, 19.81], [7.968, 0.93, 15.002], [6.84, 4.851, 20.188], [1.145, 9.882, 16.422], [9.284, 9.355, 14.303], [6.14, 8.763, 16.777], [10.621, 8.898, 18.488], [10.563, -0.446, 17.505], [7.146, 9.2, 15.648], [8.009, 3.173, 19.968], [8.244, 2.167, 12.671], [8.488, -0.476, 15.316], [2.852, 8.437, 17.937], [6.063, 3.077, 17.55], [1.685, 4.898, 17.731], [2.226, 5.198, 16.371], [3.764, 5.332, 16.246], [2.897, 6.498, 19.756], [6.802, 2.23, 13.984], [6.53, 2.847, 15.74], [4.652, 6.959, 13.533], [2.851, 0.864, 17.754], [9.161, -0.395, 16.773], [6.722, 1.497, 18.085], [5.511, 4.746, 21.526], [4.408, 3.014, 17.387], [3.092, 9.829, 16.916], [5.236, 1.261, 13.593], [6.761, 4.658, 18.209]]}, "run_times": ["melt and quench of 2 cells with the learned potential PET-MAD, 64 runs (174 atoms): 2,265 to 5,448 s each on 4 vCPUs (AMD EPYC, Intel Xeon).", "r²SCAN relaxation, 127 runs (174 atoms): 117 to 1,138 s each on 16 vCPUs (AMD EPYC, Intel Xeon).", "HSE06 single point, 4 runs (174 atoms): 547 to 857 s each on 16 vCPUs (AMD EPYC)."]}